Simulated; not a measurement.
{"formula": "MgZr6Zn", "space_group": "Pm-3", "property": "relaxed structure and formation energy", "method": {"name": "r²SCAN", "program": "our DFT code", "known_error": "On alloys and other crystals with few anions or none in our tests, it missed measured formation enthalpies by 0.05 eV per atom and volumes by 1.5% on average. Its competing phases and elements may have used any of our builds. Put on one zero, their energies agreed within 0.13 meV per atom in nine of ten, but about one magnetic run in fifty ended in another state."}, "notes": ["A learned potential took the relaxation's first steps, and DFT finished it. No distortion of lower symmetry was looked for, except any that an order of spins or orbitals brings, so the crystal may be unstable against one.", "The hull is built from a list of measured and predicted phases of these elements, in the same method. Most of those were relaxed by a learned potential and then loosely by DFT, which in a few left the potential's cell as it was.", "In our tests the cohesive energies of 22 transition metals missed by 0.4 eV per atom on average, and a compound carries its elements' errors in proportion.", "The states at the Fermi level are averaged over about 0.1 eV.", "The formation energy is relative to hcp Mg, ω-Zr (lower in r²SCAN than its usual form) and hcp Zn.", "Our list of phases has no other structure of this formula, so none was compared."], "structure": {"cell": {"a": 5.572}, "sites": [["Mg", "1a", 0, 0, 0], ["Zr", "6f", 0.254, 0, 0.5], ["Zn", "1b", 0.5, 0.5, 0.5]], "relaxed_in": "r²SCAN", "before_relaxation": {"source": "a calculated one from the Alexandria database", "space_group": "Pm-3", "cell": {"a": 5.582}, "sites": [["Mg", "1a", 0, 0, 0], ["Zr", "6f", 0.2533, 0, 0.5], ["Zn", "1b", 0.5, 0.5, 0.5]]}}, "values": {"formation_energy_eV_per_atom": 0.003, "energy_above_hull_meV_per_atom": 90, "cohesive_energy_eV_per_atom": 4.66, "band_gap_eV": 0.0, "states_at_fermi_level_per_eV_per_atom": 1.07, "unenhanced_sommerfeld_coefficient_mJ_per_K2_per_mol_of_atoms": 2.52, "density_g_per_cm3": 6.12, "volume_Å3_per_atom": 21.62, "magnetic_order": "none", "dimensions_of_bonding": 3, "is_polar": false, "nearest_neighbours_Å": {"Zr–Zr": 2.74, "Zr–Zn": 3.1, "Mg–Zr": 3.12}, "neighbours": {"Mg": "12 Zr at 3.12 Å [icosahedron]", "Zr": "10 Zr (1 at 2.74, 1 at 2.83 and 8 at 3.41 Å), 2 Zn at 3.10 Å and 2 Mg at 3.12 Å", "Zn": "12 Zr at 3.10 Å [icosahedron]"}, "lowest_mixture_of_other_formulas": [{"formula": "Zr", "share_of_atoms": 0.5}, {"formula": "MgZr", "space_group": "P4/nmm", "share_of_atoms": 0.25, "formation_energy_eV_per_atom": -0.023, "structure_is_from": "OQMD"}, {"formula": "ZrZn", "space_group": "Pm-3m", "share_of_atoms": 0.25, "formation_energy_eV_per_atom": -0.322, "structure_is_from": "the Materials Project"}], "energy_above_that_mixture_meV_per_atom": 90}, "repeats": [{"of": "relaxation and ground state", "report": ["VASP relaxed MgZr₆Zn again in r²SCAN, from our DFT code's structure but with its own starting spins, with VASP's own PAW files and energies of the elements. Our DFT code's values are in brackets.", "It has space group Pm-3, with a = 5.576 Å (5.572 Å), and no atom shifted by more than 0.002 Å within the cell.", "Formation energy: 0.001 eV per atom (0.003).", "Volume: 21.68 Å³ per atom (21.62).", "Gap: 0.00 eV (0.00)."], "run_times": {"this_calculation": ["The learned potential PET-OMat, finite-difference Hessian to precondition DFT's relaxation, 2 runs (8 atoms): 14 to 15 s each on 4 vCPUs (AMD EPYC)."]}}], "notes_on_the_results": {"notes": ["No lower state came from starting with parallel or opposed spins."]}, "run_times": {"relaxation_and_ground_state": ["The learned potential PET-MAD, first guess at the structure, which DFT may not use (8 atoms): 10 s on 4 vCPUs (AMD EPYC).", "Our DFT code, r²SCAN single point, 11 runs (8 atoms): from 8 s (250 k-points, light settings) to 63 s (250 k-points, spin-polarised, light settings) on 4 vCPUs (Intel Xeon), summing to 4.5 min.", "Our DFT code, r²SCAN single point, 6 runs (16 atoms, spin-polarised, light settings): from 6 s (5×5×5 k-mesh) to 33 s (128 k-points) on 16 vCPUs, summing to 92 s.", "Our DFT code, r²SCAN relaxation (8 atoms, 250 k-points, 5 steps): 14 s on 4 vCPUs (Intel Xeon).", "Our DFT code, r²SCAN single point with band energies (8 atoms, 250 k-points, bands at 98 k-points): 22 s on 4 vCPUs (Intel Xeon).", "Together these used 46 vCPU-minutes."]}}